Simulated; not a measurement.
{"formula": "ZrAgAu6", "space_group": "C2/m", "property": "Bader charges", "method": {"name": "r²SCAN, with Bader's analysis of the density", "program": "our DFT code", "known_error": "In our tests on over 100 crystals, our DFT code's and VASP's mean charges of an element differed by 0.01 e in the median, and by about 0.3 e at most, in perchlorates, where our DFT code's match a calculation with all the electrons."}, "notes": ["Sites are numbered by element in the order of the structure's list, and are given only where an element's atoms differ by 0.05 e or more.", "A Bader charge is not an oxidation state: in a salt it's usually smaller, and in an alloy it also counts how the atoms share the space.", "Our own script averages the atoms' charges, and gives any maximum of the density on a bond between two like atoms of a non-metal or metalloid to those atoms.", "Electrons between the atoms, as in an electride, count as an atom's unless the density has a maximum there.", "The values leave out spin–orbit coupling."], "structure": {"cell": {"a": 9.182, "b": 4.178, "c": 8.432, "beta": 117.75}, "sites": [["Zr", "2a", 0, 0, 0], ["Ag", "2c", 0, 0, 0.5], ["Au", "4i", 0.2481, 0, 0.3747], ["Au", "4i", 0.2498, 0, 0.8753], ["Au", "4i", 0.4977, 0, 0.751]], "relaxed_in": "r²SCAN", "starting_structure": "a calculated one from the Alexandria database"}, "values": {"mean_charges_e": {"Zr": 1.89, "Ag": 0.27, "Au": -0.36}, "charges_of_unlike_sites_e": {"Au1": -0.26, "Au2": -0.47, "Au3": -0.34}, "mean_basin_volumes_Å3": {"Zr": 12.8, "Ag": 15.6, "Au": 19.1}}, "ground_state": {"method": "r²SCAN", "program": "our DFT code", "energy_above_hull_meV_per_atom": 30, "magnetic_order": "none"}, "run_times": {"this_property": ["Our DFT code, r²SCAN single point with Bader charges (8 atoms, 576 k-points): 16 s on 16 vCPUs (AMD EPYC)."]}}